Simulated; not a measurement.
{"formula": "LiBe2AlSe4", "space_group": "I-42m", "property": "refractive index and optical absorption", "method": {"name": "r²SCAN by independent particles, moved to HSE06's gap, without excitons, local fields, phonons or spin–orbit coupling", "program": "dft", "known_error": "In our tests on 54 crystals with direct gaps over 1.2 eV, it missed the refractive index measured below the gap by 3% on average, while Abbe numbers were about a quarter too high, and absorption near the edge was often only half the measured."}, "notes": ["The onsets share the error of HSE06's gap. In our tests on 150 semiconductors to which it gave 1 to 4 eV, HSE06 missed the measured gap by 0.3 eV on average, and was up to about 1 eV too narrow in ionic ones.", "The remaining notes are on the crystal's structure and ground state.", "The gap in r²SCAN is typically 20 to 30% too narrow, by our tests."], "caution": "Some of these results are doubtful; see the notes after them.", "values": {"refractive_index_at_long_wavelengths": 2.29, "electronic_permittivity": 5.23, "refractive_index_at_589_nm": 2.37, "refractive_index_at_589_nm_by_polarisation": {"across c": 2.37, "along c": 2.39}, "birefringence_at_long_wavelengths": 0.015, "birefringence_at_589_nm": 0.019, "abbe_number": 21, "onset_of_direct_absorption_at_1_per_μm_eV": 4.36, "onset_above_band_gap_eV": 0.71, "onset_of_direct_absorption_at_10_per_μm_eV": 4.93, "direct_absorption_at_589_nm_per_μm": 0, "efficiency_of_an_ideal_solar_cell_0.5_μm_thick_by_direct_absorption_percent": 0.0}, "structure": {"cell": {"a": 5.398, "c": 10.862}, "sites": [["Li", "2a", 0, 0, 0], ["Be", "4d", 0, 0.5, 0.25], ["Al", "2b", 0, 0, 0.5], ["Se", "8i", 0.246, 0.246, 0.3638]], "relaxed_in": "r²SCAN", "starting_structure": "a calculated one from the Alexandria database"}, "ground_state": {"method": "r²SCAN", "program": "dft", "energy_above_hull_meV_per_atom": 48, "magnetic_order": "none"}, "notes_on_the_results": {"notes": ["Every transition is moved up by 0.39 eV, which makes the least direct gap 3.65 eV, as in HSE06. That is also its band gap.", "The transition across r²SCAN's least direct gap, at Γ, is weak: its Kane energy 2|p|²/m is 0.02 eV, as a mean over polarisations (0.02 across c and 0.00 along c). That is summed over the 2 transitions within about 0.03 eV of the lowest. The first transition at that point whose mean Kane energy is 1 eV or more lies 0.70 eV higher.", "Direct absorption that is under 1 per μm, but can still matter in a thick piece, begins at the least direct gap of 3.65 eV.", "The polarisations' onsets lie close together: their spread, from where one reaches 1 per μm to where all do, is 0.01 eV.", "Up to 11 eV, the mean ε₂, smoothed by 0.1 eV, has a peak of 14 at 6.7 eV.", "Spin–orbit coupling, which is left out, narrows the least direct gap by 0.14 eV, and may move the onsets by as much."]}, "run_times": {"this_property": ["HSE06 single point with band energies (8 atoms, 32 k-points, bands at 1 k-point): 11 s on 16 vCPUs (Intel Xeon).", "r²SCAN single point with independent-particle optics (8 atoms, 147 k-points, 69 bands, k·p interpolation between the k-points): 45 s on 4 vCPUs (Intel Xeon).", "r²SCAN single point with independent-particle optics (8 atoms, 147 k-points, 1 k-point for the optics, 16 empty bands): 17 s on 4 vCPUs (Intel Xeon).", "Together these used 7.1 vCPU-minutes."]}}